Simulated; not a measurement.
{"formula": "Cu5Co19O32", "space_group": "Cm", "property": "band gap", "method": {"name": "HSE06, without phonons or spin–orbit coupling", "program": "dft", "known_error": "In our tests on 44 magnetic insulators of 3d metals, HSE06 missed the measured gap, mostly an edge of absorption, by 0.7 eV on average, and was usually too wide."}, "notes": ["HSE06 can hold up moments and open a false gap in a compound that is really a metal, as many with one d electron or a mixed valence are.", "The remaining notes are on the crystal's structure and ground state.", "r²SCAN binds monovalent Cu in oxides too weakly against divalent Cu and the metal, by about 0.1 eV for each Cu atom in our test against measurement. So it makes Cu₂O unstable against CuO and Cu, though the real one is stable.", "r²SCAN+U can choose the wrong magnetic order, or give one to a crystal that really has none.", "With a U, an order of the d orbitals can distort a crystal far more than it really does."], "values": {"band_gap_eV": 2.34, "gap_type": null, "least_direct_gap_eV": null, "sizes_of_the_largest_moments_within_atomic_spheres_μB": {"Co": 2.48, "Cu": 0.75}}, "structure": {"cell": {"a": 9.651, "b": 5.812, "c": 19.082, "beta": 103.06}, "sites": [["Cu", "2a", 0, 0, 0], ["Cu", "2a", 0.0611, 0, 0.1873], ["Cu", "2a", 0.3258, 0, 0.9399], ["Cu", "2a", 0.5075, 0, 0.5014], ["Cu", "2a", 0.5697, 0, 0.6877], ["Co", "2a", 0.0399, 0, 0.5952], ["Co", "2a", 0.1635, 0, 0.4697], ["Co", "2a", 0.262, 0, 0.7518], ["Co", "2a", 0.2852, 0, 0.3447], ["Co", "2a", 0.407, 0, 0.2197], ["Co", "2a", 0.5307, 0, 0.0935], ["Co", "2a", 0.6629, 0, 0.9699], ["Co", "2a", 0.7519, 0, 0.2503], ["Co", "2a", 0.7943, 0, 0.8463], ["Co", "2a", 0.8183, 0, 0.4392], ["Co", "2a", 0.9163, 0, 0.7207], ["Co", "4b", 0.0352, 0.2499, 0.3447], ["Co", "4b", 0.0442, 0.2495, 0.8453], ["Co", "4b", 0.2809, 0.2495, 0.0945], ["Co", "4b", 0.2898, 0.25, 0.5953], ["O", "2a", 0.0896, 0, 0.2917], ["O", "2a", 0.0921, 0, 0.7895], ["O", "2a", 0.2292, 0, 0.1485], ["O", "2a", 0.2314, 0, 0.6473], ["O", "2a", 0.3364, 0, 0.042], ["O", "2a", 0.3409, 0, 0.5411], ["O", "2a", 0.4809, 0, 0.3977], ["O", "2a", 0.4896, 0, 0.8983], ["O", "2a", 0.5822, 0, 0.2886], ["O", "2a", 0.5998, 0, 0.7928], ["O", "2a", 0.7218, 0, 0.1462], ["O", "2a", 0.7389, 0, 0.6496], ["O", "2a", 0.8361, 0, 0.0418], ["O", "2a", 0.8483, 0, 0.5433], ["O", "2a", 0.9882, 0, 0.4009], ["O", "2a", 0.9889, 0, 0.8981], ["O", "4b", 0.0969, 0.2873, 0.032], ["O", "4b", 0.1043, 0.2138, 0.5332], ["O", "4b", 0.219, 0.2161, 0.4052], ["O", "4b", 0.2289, 0.2874, 0.9077], ["O", "4b", 0.3515, 0.2162, 0.2842], ["O", "4b", 0.3608, 0.2846, 0.785], ["O", "4b", 0.4665, 0.2127, 0.1562], ["O", "4b", 0.4757, 0.2867, 0.6572]], "relaxed_in": "r²SCAN+U (U = 2.3 eV on Co)", "starting_structure": "a guess, made by putting other elements into another crystal's structure, and relaxing or resizing it with learned potentials"}, "ground_state": {"method": "r²SCAN+U", "program": "dft", "energy_above_hull_meV_per_atom": 19, "band_gap_eV": 0.5, "magnetic_order": "antiferromagnetic"}, "notes_on_the_results": {"notes": ["Whether the gap is direct is left open, since the calculated cell, of 112 atoms, is nearly 4 copies of a smaller one, whose bands it folds together.", "The remaining notes are on the crystal's structure and ground state.", "The crystal's relaxation began in space group R3m with 56 atoms in the primitive cell, and didn't keep that symmetry.", "The crystal lies 19 meV per atom above another structure of this formula, one built by analogy with a form of Zn₅Co₁₉O₃₂, in space group R3m, which is not calculated here and has a learned potentials' estimate. Such an estimate is often off by about 25 meV per atom. The estimate rests on a structure that a learned potential relaxed, and DFT didn't."]}, "run_times": {"this_property": ["HSE06 single point (112 atoms, 6 k-points, spin-polarised): 72 min on 32 vCPUs (AMD EPYC)."]}}